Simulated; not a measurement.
{"formula": "Pb4ZrTi3O12", "space_group": "I4mm", "property": "point defect", "of": {"defect": "Tl on Pb's site"}, "method": {"name": "HSE06 supercell at one k-point, with the atoms held where r²SCAN left them after a search in PBEsol, and corrected for its size", "program": "VASP 6.6.1, with our DFT code for the band gap and the permittivities, and pydefect 0.10.1 for the correction", "known_error": "Only two deep acceptors' levels were checked, which were 0.06 and 0.13 eV deeper than measured."}, "notes": ["Charges from +1 to −1 were calculated, in a supercell of 80 atoms whose images lie 11.1 Å apart. There, at one mean-value k-point, away from Γ, VASP relaxed seven defect structures with PBEsol, and then, with r²SCAN, the best at each charge that the defect held. A relaxation stops, often at its first step in the second functional, once it is predicted to gain under 4 meV more in the first or 8 meV in the second, and that gain is counted. One that runs out of steps may have up to 50 meV left. The size correction (after Kumagai and Oba) uses a static permittivity of 20 to 99 by axis.", "Spin–orbit coupling is left out, and could move a level in the 6p shell of Tl by half an eV or more, though hardly one in its 6s shell.", "Only the nearest neighbours are listed, so longer bonds may be left out.", "In such a compound of Pb and Ti, HSE06's gap may be too wide as well as too narrow, and the levels' depths err with it.", "The remaining notes are on the crystal's structure and ground state.", "The gap in r²SCAN is typically 20 to 30% too narrow, by our tests."], "structure": {"cell": {"a": 7.869, "c": 8.669}, "sites": [["Pb", "8c", 0.241, 0.241, 0], ["Zr", "2a", 0, 0, 0.2853], ["Ti", "2a", 0, 0, 0.7703], ["Ti", "4b", 0, 0.5, 0.2744], ["O", "2a", 0, 0, 0.0594], ["O", "2a", 0, 0, 0.5675], ["O", "4b", 0, 0.5, 0.0734], ["O", "8d", 0.2482, 0, 0.8185], ["O", "8d", 0.2601, 0, 0.3261]], "relaxed_in": "r²SCAN", "starting_structure": "an ordered model of a disordered alloy, made by putting other elements into a structure from the Materials Project or the Crystallography Open Database and relaxing it with the learned potential PET-OMat"}, "values": {"host_band_gap_eV": 3.33, "stable_charges": [1, -1], "transition_levels": [{"charges": "+1/-1", "above_valence_band_eV": 0.76, "below_conduction_band_eV": 2.57}]}, "ground_state": {"method": "r²SCAN", "program": "our DFT code", "energy_above_hull_meV_per_atom": 17, "magnetic_order": "none"}, "notes_on_the_results": {"notes": ["VASP then ran HSE06 on four of the defect's structures and on the perfect cell, with the atoms held. Those are the states that were stable in r²SCAN or might become so, and the hybrid hasn't tested any other charge. The valence-band top is the perfect cell's highest level, moved by r²SCAN's step from its k-point to the true top, and the gap of 3.3 eV is HSE06's by our DFT code. These values leave out spin–orbit coupling, which narrows the ground state's gap by 0.02 eV.", "As the Fermi level rises through the gap, the defect's charge goes from +1 to −1. (+1/−1) lies 0.76 eV above the valence-band top and 2.57 eV below the conduction-band bottom. It takes more than one electron at once (negative U), and there the charge 0 lies 0.20 eV higher.", "Counting from the valence-band top, the study from r²SCAN's energies, in the same gap, has (+1/−1) at 0.74 eV.", "At a charge of −1, it has 12 O at 2.78 to 3.21 Å, where Pb had 9 O at 2.46 to 3.41 Å, and lies 0.3 Å off the site. At a charge of +1, it has 8 O at 2.34 to 2.57 Å, where Pb had 8 O at 2.46 to 2.94 Å."]}, "run_times": {"this_property": ["Our DFT code, r²SCAN single point (20 atoms, 32 k-points): 10 s on 4 vCPUs (AMD EPYC).", "Our DFT code, HSE06 single point (20 atoms, 32 k-points): 41 s on 16 vCPUs (AMD EPYC).", "Our DFT code, r²SCAN single point with band energies (20 atoms, 4×4×4 k-mesh, bands at 4 k-points): 15 s on 4 vCPUs (AMD EPYC).", "Our DFT code, r²SCAN DFPT Γ-point phonons, permittivity and Born charges with their ground state (20 atoms, 75 k-points, 75-point k-mesh for the density and further k-points of its own for the field's response): 69 s on 16 vCPUs (AMD EPYC).", "Our DFT code, r²SCAN DFPT Γ-point phonons with their ground state (20 atoms, 6×6×6 k-mesh): 2.3 min on 16 vCPUs (AMD EPYC).", "pydefect, finite-size charge corrections, 15 runs: 2 to 4 s each on 4 vCPUs, summing to 41 s.", "Its runs, timed or not, include those on the perfect crystal, and the semilocal search for the defect's structures."]}}